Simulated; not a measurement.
{"property": "energy of a planar fault", "host": "InSb", "host_structure": "zinc-blende", "fault": "antiphase boundary on (1 1 0)", "series": ["The antiphase boundary on (1 1 0) in zinc-blende crystals", "Planar faults in zinc-blende InSb"], "definition": "The energy is the excess over the perfect crystal, for each unit of the fault's area. The two elements change places across the boundary, so that as built like atoms bond, as many of each. As it relaxed, its two sides moved 0.4 Å sideways from the ideal structure's.", "method": "r²SCAN, with plane waves and PAW, in a periodic cell of 52 atoms with no vacuum, and two boundaries in its 60 Å. The learned potential PET-MAD relaxed 4 shaken starts, and 4 in cells doubled in the plane. r²SCAN relaxed the ideal structure, the potential's lowest and a shake of the best, with the atoms and the cell's third vector free. No atom was added or removed. The plane waves faded out smoothly about a cutoff of 360 eV, with Gaussian smearing of 0.01 eV, and energies are taken to zero width. It was relaxed on 6×4×1 k-points, and its energy is on 10×7×1. The DFT code's search for lower electronic states ran on each final structure, and included magnetic ones. HSE06, PBEsol and LDA repeated it as single points on r²SCAN's structures, at 300, 300 and 300 eV. The structures were scaled by 0.995 for PBEsol and 0.984 for LDA, which brings the pure host to that functional's own volume. HSE06 took the coarser mesh, and its energies add r²SCAN's change from that to the finer one. TASK gave band edges alone. There is no spin–orbit coupling, and no vibration or temperature. Neighbours are listed out to 3.46 Å, or to 1.22 times the nearest one's distance if that is more.", "known_errors": "Boundaries of this sort haven't been checked against measurements. Cells half as long again moved 14 faults' energies by 1.2 mJ/m² (0.5%) on average, and at most by 9 (2.5%). A search with about three times the starts changed none of 19 boundaries drawn at random.", "doubts": ["Some of these results are doubtful; see the notes after them."], "fault_energy_mJ_per_m2": {"r2SCAN": 223, "HSE06": 227, "PBEsol": 188, "LDA": 194}, "agreement": "The methods agree on the sign. They span 39, or 19% of their mean size.", "band_edges": {"about": "These are one-electron levels of the repeated cell, with no exciton. Each shift is from the perfect crystal's edge, aligned by the atoms' potentials midway between faults, and a narrowing over the gap means that the bands overlap. r²SCAN looked for the edges at the crystal's valleys and along lines of the plane's zone, and the other functionals took its best k-points, which are in the cell's first two reciprocal vectors. A share is a level's within 4 Å of a fault's middle, where 31% of the atoms lie. A level that the fault binds weakly or repels depends on the faults' spacing. A shift away from the gap comes from the repetition, and a lone fault has none. Against 12 measured falls of an exciton's energy at stacking faults, HSE06's narrowing had a median error of 23% (0.03 eV). It was within 15% for six of seven faults in 4H-SiC and 78% too large for the (4,1) fault, and 31 to 52% too small in GaN, ZnO and GaAs. Other boundaries' levels weren't checked. Cells half as long again moved five narrowings by 0.02 eV (14%) on average, and more than doubled 3C-SiC's, which is polar.", "HSE06": {"perfect_gap_eV": 0.25, "narrowing_eV": 0.234, "last_filled_level": {"shift_eV": 0.226, "share_near_a_fault": 0.46, "k_in_the_plane": [0.0, 0.0]}, "first_empty_level": {"shift_eV": -0.008, "share_near_a_fault": 0.3, "k_in_the_plane": [0.0, 0.0]}}, "TASK": {"perfect_gap_eV": 0.391, "narrowing_eV": 0.283, "last_filled_level": {"shift_eV": 0.266, "share_near_a_fault": 0.47, "k_in_the_plane": [0.0, 0.0]}, "first_empty_level": {"shift_eV": -0.016, "share_near_a_fault": 0.3, "k_in_the_plane": [0.0, 0.0]}}, "agreement_on_the_narrowing": "The methods agree on the sign. They span 0.049, or 19% of their mean size."}, "at_the_fault_r2SCAN": {"energy_for_each_cell_of_the_plane_meV": 423.3, "area_of_that_cell_ang2": 30.39, "on_the_coarser_mesh_mJ_per_m2": 221, "expansion_along_the_normal_ang": 0.035, "nearest_inequivalent_atoms": [{"element": "Sb", "height_ang": -3.51, "neighbours_ang": "3 In at 2.834, 1 In at 2.844", "bader_charge_e": -0.55}, {"element": "In", "height_ang": -3.49, "neighbours_ang": "2 Sb at 2.835, 1 Sb at 2.847, 1 Sb at 2.873", "bader_charge_e": 0.53}, {"element": "Sb", "height_ang": -1.22, "neighbours_ang": "1 Sb at 2.837, 2 In at 2.862, 1 In at 2.873", "bader_charge_e": -0.37}, {"element": "In", "height_ang": -1.08, "neighbours_ang": "1 In at 2.785, 1 Sb at 2.844, 2 Sb at 2.862", "bader_charge_e": 0.38}]}, "starts_on_the_coarser_mesh_r2SCAN": [{"start": "the ideal structure", "atoms": 52, "energy_mJ_per_m2": 221, "sideways_move_from_the_ideal_ang": 0.36, "ended": "as the one given"}, {"start": "the potential's lowest", "atoms": 52, "energy_mJ_per_m2": 221, "sideways_move_from_the_ideal_ang": 0.36}, {"start": "a shake of the best", "atoms": 52, "energy_mJ_per_m2": 221, "sideways_move_from_the_ideal_ang": 0.37}], "perfect_crystal_r2SCAN": {"space_group": "F-43m (216)", "unstrained_cell_to_which_the_indices_refer": {"a_ang": 6.555, "b_ang": 6.555, "c_ang": 6.555, "alpha": 90.0, "beta": 90.0, "gamma": 90.0}, "bulk_modulus_at_fixed_shape_and_sites_GPa": 43, "unstrained_gap_eV": 0.03, "atoms": [{"element": "In", "neighbours_ang": "4 Sb at 2.839", "bader_charge_e": 0.54}, {"element": "Sb", "neighbours_ang": "4 In at 2.839", "bader_charge_e": -0.54}]}, "structure_r2SCAN": {"space_group": "Pmma (51)", "cell_ang": [[4.635, 0.0, 0.0], [0.0, 6.555, 0.0], [0.0, 0.0, 60.33]], "atoms_ang": ["In 2.318 3.456 1.125", "Sb 0.000 5.093 1.119", "In 0.000 0.181 3.431", "Sb 2.318 1.818 3.447", "In 2.318 3.457 5.769", "Sb 0.000 5.095 5.746", "In 0.000 0.184 8.053", "Sb 2.318 1.821 8.096", "In 2.318 3.492 10.401", "Sb 0.000 5.124 10.380", "In 0.000 0.056 12.804", "Sb 2.318 1.729 12.670", "Sb 2.318 3.187 15.104", "In 0.000 4.861 14.970", "Sb 0.000 -0.208 17.394", "In 2.318 1.424 17.372", "Sb 2.318 3.095 19.678", "In 0.000 4.733 19.721", "Sb 0.000 -0.179 22.028", "In 2.318 1.459 22.004", "Sb 2.318 3.098 24.327", "In 0.000 4.736 24.343", "Sb 0.000 -0.176 26.655", "In 2.318 1.461 26.649", "Sb 2.318 3.100 28.969", "In 0.000 4.737 28.969", "Sb 0.000 -0.176 31.284", "In 2.318 1.461 31.290", "Sb 2.318 3.098 33.612", "In 0.000 4.736 33.596", "Sb 0.000 -0.179 35.911", "In 2.318 1.459 35.934", "Sb 2.318 3.095 38.261", "In 0.000 4.733 38.218", "Sb 0.000 -0.208 40.545", "In 2.318 1.424 40.566", "Sb 2.318 3.187 42.835", "In 0.000 4.861 42.969", "In 0.000 0.056 45.135", "Sb 2.318 1.729 45.268", "In 2.318 3.492 47.537", "Sb 0.000 5.124 47.559", "In 0.000 0.184 49.886", "Sb 2.318 1.821 49.843", "In 2.318 3.457 52.169", "Sb 0.000 5.095 52.193", "In 0.000 0.181 54.508", "Sb 2.318 1.818 54.492", "In 2.318 3.456 56.814", "Sb 0.000 5.093 56.820", "In 0.000 0.179 59.134", "Sb 2.318 1.817 59.134"]}, "notes_on_the_results": {"doubts": ["In HSE06 the DFT code warned of gap_may_close. That is a numerical caution on a cell with little or no gap, and not a finding."]}, "run_times": ["r²SCAN relaxation of the perfect crystal, in the DFT code (2 atoms): 9 s on 8 vCPUs (AMD EPYC).", "a search of a boundary's structures on the learned potential PET-MAD (52 atoms): 71 s on 16 vCPUs (AMD EPYC).", "r²SCAN relaxation of a fault, with single points of it and of the perfect crystal, in the DFT code (52 atoms): 1,227 s on 16 vCPUs (Intel Xeon).", "HSE06 single points on r²SCAN's structures, in the DFT code (52 atoms): 1,253 s on 16 vCPUs (Intel Xeon 6975P-C).", "PBEsol search for the perfect crystal's volume, in the DFT code (2 atoms): 16 s on 8 vCPUs (Intel Xeon).", "PBEsol single points on r²SCAN's structures, in the DFT code (52 atoms): 194 s on 16 vCPUs (Intel Xeon).", "LDA search for the perfect crystal's volume, in the DFT code (2 atoms): 14 s on 8 vCPUs (Intel Xeon).", "LDA single points on r²SCAN's structures, in the DFT code (52 atoms): 293 s on 16 vCPUs (AMD EPYC 9755).", "TASK single points on r²SCAN's structures, in the DFT code (52 atoms): 452 s on 16 vCPUs (AMD EPYC)."]}